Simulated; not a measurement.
{"material": "amorphous SiO₂/largely crystalline HfO₂ with an oxide layer of 75% Nb and 25% Th", "family": "dipole layers between amorphous silica and largely crystalline hafnia", "design": {"dopant": "Nb", "codopant": "Th", "share": 25}, "added_cations_1e14_per_cm2": {"Nb": 5.44, "Th": 1.81}, "method": "Learned potentials made this structure. NEP89 quenched the two films, and PET-MAD relaxed them, and then, with every mass set to 25 u, melted the middle of the stack at 5000 K, held it at 3200 K for 4.5 ps, cooled it to 1400 K in 9 ps and then to 100 K, and relaxed it. r²SCAN at 500 eV (PAW, Γ point, dipole correction) then relaxed it for up to 12 steps, towards 0.12 eV/Å. Atoms tagged 0 stayed where the potentials put them, and those tagged 2 moved as one body. The undoped stacks' and crystalline oxides' values were calculated beforehand in the DFT code, with the same PAW files. A threshold shift is the vacuum step of a blank, which is the same stack with a layer of HfO₂, less this stack's.", "check_against_measurements": "This method missed its check: for six elements, differences between mean shifts were 0.32 V off, where 0.25 was allowed and predicting no change gives 0.44. That supports a large change's direction, and not its size. The other quantities are unchecked. No measured shift was compared for Nb. No measured shift was compared for Th.", "limits": "There is no silicon channel, gate metal or fixed charge, and the layer was put at the interface by hand. The potentials have no explicit long-range electrostatics. PET-MAD's energies favour large dipoles more than r²SCAN's do, so it probably exaggerates differences between layers. The slab's free faces can set its gap. The melt's height is fixed by an assumed volume for each oxide, which the added thickness mostly repeats.", "note": "This is one small glass. Its step scatters from glass to glass by 0.6 to 1.2 V, depending on the layer, so only the mean of many is a prediction. A state's shares are as the DFT code divides it among the atoms, and another division would give other shares.", "zero_of_the_shifts": "The blank only adds HfO₂ to HfO₂, which should shift nothing, yet its vacuum step lies 0.26 ± 0.05 V from that of the stack with no layer, for an unknown cause. So the zero of these shifts is unsure by about that much, and those from the blank were mostly more negative than the measured ones. This layer's mean shift is negative from the blank and positive from the stack with no layer, so the calculation doesn't show which way it moves a threshold.", "threshold_shift_of_all_cells_V": {"mean": -0.131, "standard_error": 0.058, "cells": 126, "mean_from_the_stack_with_no_layer": 0.15}, "r2SCAN": {"vacuum_step_hafnia_less_silica_eV": -1.592, "slab_gap_eV": 2.927, "highest_filled_state_shares": {"Si": 0.0, "O": 0.94, "Hf": 0.05, "Nb": 0.0, "Th": 0.0}, "lowest_empty_state_shares": {"Si": 0.01, "O": 0.32, "Hf": 0.03, "Nb": 0.63, "Th": 0.0}, "threshold_shift_V": -0.32, "largest_force_left_eV_per_angstrom": 0.76, "dopants": {"Nb": {"effective_coordination_number": 4.56, "oxygen_bond_angstrom": 1.908, "share_of_its_oxygens_on_Si": 0.37, "share_of_its_oxygens_on_Hf": 0.44}, "Th": {"effective_coordination_number": 4.84, "oxygen_bond_angstrom": 2.275, "share_of_its_oxygens_on_Si": 0.64, "share_of_its_oxygens_on_Hf": 0.18}}, "Si_O_Si_bridges": 39, "oxygens_on_one_Si": 18, "O_O_bonds": 0}, "structure_from_the_learned_potentials": {"cell_angstrom": [10.5, 10.5, 30.0], "elements": "Si Si O O O O Si Si O Si Si Si O O Si O O O O O Si Si Si O Si Si O O Si Si O Si O O O O O Si Si O O O O O O O O O O O Si O Si O O O Si O O O Si O O O O O O O O Si Si O O O O O O O O Hf Hf O Hf Hf O O Hf O O Hf Hf O O O Hf O O O O O O O Hf O O Hf Hf Hf Hf O O Hf Hf O O O Hf Hf O O O O O O Hf O O Hf Hf O O O O Hf O O Hf O O O Hf O Hf O O O Nb Nb O O O Th Th O O O O O O Nb O O O Nb O O Nb O O O Nb", "tags": "010100010111011111010101011000001110111100011011101101011010000110011010122222112222222112211212121211111112222112212221112122121212211111221111111111111111111111111111111", "positions_angstrom": [[0.085, 1.847, 6.394], [1.445, 8.584, 9.434], [5.733, 1.923, 9.057], [1.646, 4.784, 10.575], [9.48, 2.924, 5.763], [9.494, 8.159, 6.334], [8.336, 3.964, 6.39], [2.148, 9.296, 11.52], [6.788, 7.422, 6.104], [2.577, 3.567, 11.077], [6.836, 1.934, 10.223], [9.814, 9.245, 15.711], [6.843, 3.628, 5.815], [1.792, 2.201, 11.42], [4.693, 7.676, 11.336], [3.304, 3.912, 12.486], [8.392, 8.38, 10.87], [4.852, 0.894, 16.352], [8.656, 5.58, 6.286], [3.071, 8.338, 17.188], [0.212, 9.227, 6.685], [0.055, 5.065, 10.705], [4.4, 2.756, 8.662], [9.594, 5.219, 15.054], [8.275, 7.118, 6.766], [8.483, 7.033, 10.005], [1.044, 8.189, 10.994], [4.267, 8.167, 5.323], [3.259, 9.254, 6.073], [3.869, 7.798, 8.441], [1.657, 8.867, 5.962], [5.261, 3.991, 6.076], [8.361, 3.668, 12.489], [7.642, 5.827, 10.83], [8.217, 1.457, 14.007], [4.216, 2.88, 5.451], [3.566, 8.704, 12.088], [9.157, 2.463, 13.233], [4.038, 4.16, 16.614], [3.659, 3.311, 9.944], [1.594, 2.156, 5.845], [10.28, 0.24, 6.198], [2.362, 7.375, 8.869], [4.81, 7.986, 9.764], [8.984, 9.077, 14.364], [8.092, 7.309, 8.386], [8.337, 1.685, 9.593], [6.552, 3.445, 10.77], [4.18, 6.197, 11.62], [3.715, 9.208, 7.644], [7.217, 4.536, 11.739], [5.607, 7.923, 15.517], [5.203, 6.975, 6.002], [1.526, 10.285, 12.565], [8.313, 3.641, 7.971], [10.068, 1.347, 12.372], [1.201, 1.376, 12.682], [0.012, 2.103, 7.996], [9.984, 6.338, 9.875], [4.516, 6.73, 7.442], [3.172, 1.799, 6.122], [5.078, 5.465, 5.376], [3.427, 1.845, 7.733], [10.328, 5.388, 12.299], [9.89, 3.72, 10.052], [3.462, 0.288, 5.566], [4.916, 3.97, 7.689], [2.41, 9.828, 9.996], [6.72, 0.784, 11.327], [9.313, 2.744, 8.864], [0.139, 4.909, 13.822], [0.502, 9.185, 8.304], [3.208, 9.422, 14.745], [4.291, 4.281, 22.864], [1.814, 2.526, 24.622], [4.623, 6.031, 24.676], [9.873, 2.524, 24.677], [1.814, 6.028, 24.623], [3.35, 2.204, 21.072], [7.89, 5.801, 19.144], [3.18, 9.528, 23.149], [7.063, 9.529, 24.621], [5.768, 7.777, 24.251], [0.517, 4.273, 24.252], [4.291, 0.779, 22.865], [1.763, 7.778, 22.663], [0.516, 7.774, 24.25], [8.914, 9.622, 21.031], [1.438, 7.384, 19.587], [0.519, 0.774, 24.252], [8.431, 9.527, 23.149], [10.232, 2.894, 16.879], [3.756, 6.094, 21.068], [9.543, 0.775, 22.864], [2.689, 2.594, 19.261], [7.013, 7.774, 22.663], [6.279, 9.405, 20.508], [1.814, 9.526, 24.622], [3.654, 9.586, 20.932], [7.065, 6.029, 24.623], [0.558, 8.205, 15.771], [8.77, 7.83, 19.288], [5.529, 4.348, 20.739], [4.08, 4.211, 19.313], [3.732, 6.812, 14.245], [10.206, 7.899, 20.643], [10.354, 4.064, 20.643], [3.18, 6.03, 23.149], [5.766, 0.777, 24.251], [4.622, 9.527, 24.676], [7.061, 2.526, 24.621], [2.519, 9.199, 19.227], [7.807, 9.675, 19.04], [9.874, 6.025, 24.674], [1.763, 4.277, 22.666], [1.094, 5.859, 17.15], [8.43, 2.524, 23.15], [8.43, 6.025, 23.149], [4.62, 2.53, 24.677], [4.462, 1.474, 18.944], [8.865, 9.571, 17.035], [7.664, 1.66, 16.783], [9.541, 4.273, 22.865], [9.406, 0.693, 18.901], [3.18, 2.529, 23.149], [7.013, 0.776, 22.665], [0.871, 9.651, 20.365], [5.765, 4.278, 24.252], [2.145, 7.012, 15.723], [7.011, 4.278, 22.666], [9.1, 2.52, 21.133], [1.763, 0.779, 22.664], [9.542, 7.776, 22.862], [5.226, 7.784, 20.956], [6.461, 6.267, 20.677], [9.547, 4.469, 18.886], [5.256, 0.851, 20.726], [6.935, 4.114, 19.413], [4.292, 7.779, 22.862], [9.873, 9.524, 24.676], [10.248, 0.807, 20.807], [9.4, 5.964, 20.997], [2.89, 5.904, 19.166], [2.192, 0.463, 18.262], [5.884, 8.097, 12.362], [6.16, 4.973, 12.931], [9.412, 1.24, 17.07], [5.186, 7.825, 17.354], [0.094, 0.278, 15.822], [6.253, 6.538, 18.02], [6.17, 9.274, 17.855], [2.581, 0.767, 15.941], [7.902, 9.924, 12.591], [10.474, 3.278, 13.822], [0.846, 2.244, 20.044], [4.211, 4.239, 15.012], [4.177, 7.732, 19.211], [5.473, 3.551, 17.14], [5.928, 10.166, 13.938], [4.329, 5.209, 13.338], [2.902, 3.061, 17.09], [1.613, 4.51, 19.707], [6.804, 0.983, 19.195], [9.992, 4.952, 16.905], [1.95, 1.681, 14.088], [5.886, 2.535, 21.332], [5.858, 1.766, 17.581], [8.612, 6.055, 17.242], [3.663, 5.727, 17.093], [1.499, 5.585, 14.37], [4.809, 8.787, 14.02]]}, "structure_after_r2SCAN": {"cell_angstrom": [10.5, 10.5, 30.0], "elements": "Si Si O O O O Si Si O Si Si Si O O Si O O O O O Si Si Si O Si Si O O Si Si O Si O O O O O Si Si O O O O O O O O O O O Si O Si O O O Si O O O Si O O O O O O O O Si Si O O O O O O O O Hf Hf O Hf Hf O O Hf O O Hf Hf O O O Hf O O O O O O O Hf O O Hf Hf Hf Hf O O Hf Hf O O O Hf Hf O O O O O O Hf O O Hf Hf O O O O Hf O O Hf O O O Hf O Hf O O O Nb Nb O O O Th Th O O O O O O Nb O O O Nb O O Nb O O O Nb", "tags": "010100010111011111010101011000001110111100011011101101011010000110011010122222112222222112211212121211111112222112212221112122121212211111221111111111111111111111111111111", "positions_angstrom": [[0.085, 1.847, 6.394], [1.474, 8.616, 9.42], [5.733, 1.923, 9.057], [1.66, 4.788, 10.379], [9.48, 2.924, 5.763], [9.494, 8.159, 6.334], [8.336, 3.964, 6.39], [2.12, 9.451, 11.479], [6.788, 7.422, 6.104], [2.555, 3.617, 11.026], [6.851, 1.934, 10.214], [9.926, 9.489, 15.541], [6.843, 3.628, 5.815], [1.697, 2.291, 11.362], [4.637, 7.883, 11.319], [3.193, 4.094, 12.436], [8.482, 8.299, 10.78], [4.83, 1.375, 16.354], [8.656, 5.58, 6.286], [3.176, 8.681, 16.904], [0.212, 9.227, 6.685], [0.091, 5.079, 10.592], [4.4, 2.756, 8.662], [9.881, 5.673, 14.935], [8.275, 7.118, 6.766], [8.507, 6.942, 9.935], [1.087, 8.25, 10.991], [4.267, 8.167, 5.323], [3.259, 9.254, 6.073], [3.869, 7.798, 8.441], [1.657, 8.867, 5.962], [5.261, 3.991, 6.076], [8.277, 3.856, 12.749], [7.669, 5.815, 10.831], [8.727, 2.131, 14.777], [4.216, 2.88, 5.451], [3.59, 8.994, 12.044], [9.322, 2.852, 13.451], [4.073, 4.498, 16.613], [3.714, 3.291, 9.987], [1.594, 2.156, 5.845], [10.28, 0.24, 6.198], [2.362, 7.375, 8.869], [4.819, 8.073, 9.737], [9.218, 9.379, 14.114], [8.092, 7.309, 8.386], [8.35, 1.658, 9.575], [6.666, 3.426, 10.828], [3.99, 6.463, 11.634], [3.715, 9.208, 7.644], [7.151, 4.598, 11.803], [5.743, 8.228, 15.5], [5.203, 6.975, 6.002], [1.339, 10.402, 12.466], [8.313, 3.641, 7.971], [9.958, 1.613, 12.567], [1.131, 1.506, 12.658], [0.012, 2.103, 7.996], [10.005, 6.302, 9.715], [4.516, 6.73, 7.442], [3.172, 1.799, 6.122], [5.078, 5.465, 5.376], [3.427, 1.845, 7.733], [10.415, 5.561, 12.154], [9.856, 3.709, 10.084], [3.462, 0.288, 5.566], [4.916, 3.97, 7.689], [2.388, 9.916, 9.937], [6.726, 0.791, 11.32], [9.313, 2.744, 8.864], [0.352, 5.264, 13.69], [0.502, 9.185, 8.304], [3.556, 10.023, 14.567], [4.341, 4.695, 22.798], [1.864, 2.94, 24.555], [4.673, 6.445, 24.609], [9.923, 2.938, 24.61], [1.865, 6.442, 24.556], [3.336, 2.694, 21.041], [7.906, 6.184, 19.052], [3.23, 9.942, 23.082], [7.113, 9.943, 24.554], [5.818, 8.191, 24.184], [0.567, 4.687, 24.185], [4.341, 1.193, 22.798], [1.813, 8.192, 22.597], [0.566, 8.188, 24.184], [8.87, 10.013, 20.928], [1.408, 7.81, 19.5], [0.569, 1.188, 24.185], [8.481, 9.941, 23.082], [10.12, 3.233, 16.798], [3.76, 6.501, 20.991], [9.593, 1.189, 22.797], [2.688, 2.976, 19.245], [7.064, 8.188, 22.597], [6.299, 9.72, 20.362], [1.864, 9.94, 24.555], [3.697, 10.002, 20.926], [7.115, 6.443, 24.557], [0.645, 8.423, 15.64], [8.781, 8.24, 19.13], [5.542, 4.73, 20.67], [4.098, 4.616, 19.22], [3.851, 7.186, 14.239], [10.153, 8.326, 20.541], [10.38, 4.47, 20.6], [3.23, 6.444, 23.083], [5.816, 1.191, 24.185], [4.672, 9.941, 24.609], [7.111, 2.94, 24.554], [2.481, 9.638, 19.329], [7.802, 10.088, 18.79], [9.924, 6.439, 24.607], [1.813, 4.691, 22.599], [1.149, 6.126, 17.095], [8.48, 2.938, 23.083], [8.481, 6.439, 23.082], [4.67, 2.944, 24.61], [4.474, 1.805, 18.986], [8.85, 9.833, 16.741], [7.498, 1.606, 16.904], [9.591, 4.687, 22.798], [9.416, 0.979, 18.625], [3.231, 2.943, 23.082], [7.063, 1.19, 22.598], [0.845, 10.084, 20.412], [5.816, 4.692, 24.186], [2.239, 7.252, 15.707], [7.061, 4.692, 22.599], [9.078, 2.954, 21.045], [1.813, 1.193, 22.597], [9.592, 8.19, 22.795], [5.243, 8.151, 20.853], [6.479, 6.636, 20.632], [9.638, 4.944, 18.833], [5.369, 1.196, 20.725], [6.956, 4.499, 19.336], [4.342, 8.193, 22.796], [9.923, 9.938, 24.609], [10.063, 1.23, 20.509], [9.376, 6.388, 20.939], [2.877, 6.301, 19.1], [2.24, 0.806, 18.257], [5.912, 8.254, 12.258], [5.967, 5.106, 12.816], [9.312, 1.556, 16.576], [5.192, 8.272, 17.281], [0.239, 0.478, 15.743], [6.287, 7.063, 18.051], [6.063, 9.815, 17.734], [2.644, 1.098, 15.917], [7.99, 9.818, 12.34], [10.699, 3.65, 13.781], [0.812, 2.643, 19.944], [4.142, 4.533, 14.993], [4.1, 8.169, 19.125], [5.542, 3.941, 17.076], [6.325, 10.258, 13.862], [4.137, 5.457, 13.315], [2.927, 3.408, 17.085], [1.648, 4.906, 19.705], [6.861, 1.382, 19.297], [9.991, 5.254, 16.817], [1.937, 1.836, 14.002], [5.871, 2.942, 21.309], [5.834, 2.159, 17.644], [8.506, 6.229, 17.071], [3.694, 6.067, 17.053], [1.786, 5.87, 14.102], [4.982, 9.076, 13.974]]}, "run_times": ["melt and quench of 2 cells with the learned potential PET-MAD, 64 runs (171 atoms): 2,318 to 5,538 s each on 4 vCPUs (AMD EPYC, Intel Xeon).", "r²SCAN relaxation, 128 runs (171 atoms): 137 to 704 s each on 16 vCPUs (AMD EPYC, Intel Xeon).", "HSE06 single point, 4 runs (171 atoms): 494 to 1,164 s each on 16 vCPUs (AMD EPYC, Intel Xeon)."]}